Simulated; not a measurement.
{"formula": "Y5Sc4Ga4", "space_group": "I4/m", "property": "magnetic moments under pressure", "method": {"name": "r²SCAN, from cells of slightly less and more volume with the shape and atoms relaxed, at 0 K", "program": "dft", "known_error": "In our tests of r²SCAN on three strongly magnetic metals, the net moment's fall with pressure was within 12% of the measured one in two of them, but three times too small in YFe₂, and in 29 crystals whose d ln m/d ln V was 1 or more, another meta-GGA found no magnetic order in half, and typically differed by a factor of two in the rest."}, "caution": "Some of these results are doubtful; see the notes after them.", "structure": {"cell": {"a": 11.898, "c": 4.518}, "sites": [["Y", "2a", 0, 0, 0], ["Y", "8h", 0.3041, 0.3793, 0], ["Sc", "8h", 0.1035, 0.5852, 0], ["Ga", "8h", 0.0716, 0.248, 0]], "relaxed_in": "r²SCAN", "starting_structure": "a calculated one from the Alexandria database"}, "values": {"log_moment_slope_with_log_volume": null, "hydrostatic_bulk_modulus_GPa": null}, "ground_state": {"method": "r²SCAN", "program": "dft", "energy_above_hull_meV_per_atom": 49, "magnetic_order": "ferrimagnetic", "kind_of_order_is_decided_in_this_method": false}, "notes_on_the_results": {"notes": ["Under pressure the cell's shape doesn't follow smoothly, so the numbers that follow may be far off, and don't count as results. With 2% less and more volume (steps of 0.02 in ln V), and the shape and atoms relaxed, in the same magnetic order, the pressure changes by +1.24 and −1.09 GPa, which is a bulk modulus of 58.1 GPa. Each 1% of volume changes a by 0.38% and c by 0.24%. The integral of the spin density's size, which is 0.14 μB per atom, changes by −30.68% when squeezed and by +48.41% when stretched, so d ln m/d ln V is 19.77. The net moment changes by +0.082 and −0.213 μB per formula unit.", "The remaining notes are on the crystal's structure and ground state.", "The magnetic order is undecided, since the lowest states are too close to rank with confidence. DFT often gives a metal weak moments that the real one lacks, so this one's may not be real."]}, "run_times": {"this_property": ["r²SCAN relaxation in a fixed cell, 7 runs (13 atoms, 324 k-points, spin-polarised): from 89 s (3 steps) to 3.7 min (6 steps) on 16 vCPUs (AMD EPYC), summing to 16 min."]}}